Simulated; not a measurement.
{"formula": "KCaF3", "space_group": "Pnma", "property": "relaxed structure and formation energy", "method": {"name": "r²SCAN", "program": "dft", "known_error": "On oxides and halides in our tests, it missed measured formation enthalpies by 0.07 eV per atom and volumes by 1% on average. Its competing phases and elements may have used any of our builds. Put on one zero, their energies agreed within 0.13 meV per atom in nine of ten, but about one magnetic run in fifty ended in another state."}, "notes": ["The hull is built from a list of measured and predicted phases of these elements, in the same method. Most of those were relaxed by a learned potential and then loosely by DFT, which in a few left the potential's cell as it was.", "A label such as F1 counts that element's sites, in the structure's order.", "The formation energy is relative to bcc K, fcc Ca and F₂ molecules.", "The gap of a halide in r²SCAN is typically 25 to 35% too narrow, by our tests."], "caution": "Some of these results are doubtful; see the notes after them.", "structure": {"cell": {"a": 6.227, "b": 8.693, "c": 6.114}, "sites": [["K", "4c", 0.0423, 0.25, 0.489], ["Ca", "4a", 0, 0, 0], ["F", "4c", 0.4718, 0.25, 0.5835], ["F", "8d", 0.2098, 0.5445, 0.7083]], "relaxed_in": "r²SCAN", "before_relaxation": {"source": "a calculated one from the Materials Project", "space_group": "P2_1/m", "cell": {"a": 6.225, "b": 8.874, "c": 6.273, "beta": 90.39}, "sites": [["K", "2e", 0.0004, 0.25, 0.4698], ["K", "2e", 0.5027, 0.25, 0.9755], ["Ca", "2a", 0, 0, 0], ["Ca", "2d", 0.5, 0, 0.5], ["F", "2e", 0.0647, 0.25, 0.0381], ["F", "2e", 0.431, 0.25, 0.4967], ["F", "4f", 0.2024, 0.5424, 0.2973], ["F", "4f", 0.3002, 0.5232, 0.7992]]}}, "values": {"formation_energy_eV_per_atom": -3.717, "energy_above_hull_meV_per_atom": 1, "cohesive_energy_eV_per_atom": 4.83, "band_gap_eV": 7.66, "gap_is_direct": false, "least_direct_gap_eV": 7.68, "density_g_per_cm3": 2.73, "volume_Å3_per_atom": 16.55, "magnetic_order": "none", "dimensions_of_bonding": 3, "is_polar": false, "nearest_neighbours_Å": {"Ca–F": 2.24, "K–F": 2.65}, "neighbours": {"K": "8 F at 2.65 to 3.07 Å [2 more F at 3.53 to 3.60 Å]", "Ca": "6 F at 2.24 Å [CaF₆ octahedron]", "F1": "2 Ca at 2.24 Å (152° apart) and 2 K at 2.65 and 2.74 Å", "F2": "2 Ca at 2.24 Å (153° apart) and 3 K (1 at 2.67, 1 at 2.92 and 1 at 3.07 Å)"}, "shortest_distances_of_other_pairs_Å": {"K–Ca": 3.58}, "lowest_mixture_of_other_formulas": [{"formula": "CaF2", "space_group": "Fm-3m", "share_of_atoms": 0.6, "formation_energy_eV_per_atom": -4.245, "structure_is_from": "the Materials Project"}, {"formula": "KF", "space_group": "Fm-3m", "share_of_atoms": 0.4, "formation_energy_eV_per_atom": -2.929, "structure_is_from": "the Materials Project"}], "energy_above_that_mixture_meV_per_atom": 1}, "measured": ["Measured: band gap 10.86 eV.", "Measured on KCaF3 (Pnma): density 2.67 g/cm³ (single crystal, laser host, lightly Yb-doped)."], "notes_on_the_results": {"notes": ["DFT reaches this structure both by itself and after a learned potential has taken the relaxation's first steps. No distortion of lower symmetry was looked for, except any that an order of spins or orbitals brings, so the crystal may be unstable against one.", "The crystal's relaxation began in space group P2_1/m with 20 atoms in the primitive cell, and ended within 0.03 Å of the higher symmetry of space group Pnma.", "Through its 6 F, Ca shares corners with 6 Ca (Ca–F–Ca 152 to 153°). That count leaves out K.", "Learned potentials relaxed some other structures of this formula and put them higher, and DFT didn't calculate them, so one may still be lower. The nearest is in space group Pm-3m, and is estimated to lie about 30 meV per atom higher.", "The relaxed crystal is itself among the listed phases, one from the Materials Project, and the Materials Project or the COD lists a sample in that entry's space group, which needn't be the relaxed crystal's.", "No moments survive from a start with parallel spins.", "The band gap is indirect, from the zone-boundary point k = (0.5, 0, 0.5) to Γ. The least direct gap lies at Γ. Here k is in the reciprocal axes of the conventional cell."]}, "run_times": {"relaxation_and_ground_state": ["r²SCAN single point, 2 runs (20 atoms, 36 k-points, spin-polarised): 21 to 22 s each on 4 vCPUs (AMD EPYC).", "r²SCAN relaxation, 3 runs (20 atoms): from 9 s (36 k-points, 5 steps) to 11 s (24 k-points, 5 steps) on 16 vCPUs (AMD EPYC), summing to 30 s.", "r²SCAN single point with band energies, 2 runs (20 atoms, 36 k-points): 9 s (bands at 29 k-points) and 13 s (bands at 88 k-points) on 16 vCPUs (AMD EPYC).", "Together these used 17 vCPU-minutes."]}}